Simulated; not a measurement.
{"formula": "Ba2YO3F", "space_group": "P4/nmm", "property": "quasiparticle band gap", "method": {"name": "G₀W₀ from r²SCAN, without phonons or spin–orbit coupling, but for the values that name the coupling", "program": "dft", "known_error": "In our tests on 25 oxides such as SnO₂, CaO and LaAlO₃, G₀W₀ from r²SCAN missed 12 measured band gaps by 0.4 eV on average, either way, and lay 0.3 above 13 edges of absorption."}, "notes": ["For the gap with spin–orbit coupling, each band edge is moved as the coupling moves it in r²SCAN.", "Excitons absorb light below this gap: by some tens of meV in a covalent semiconductor, by up to several tenths of an eV in an oxide, and by 1 to 4 eV where molecular ions or separate groups, such as NO₂⁻ or VO₄³⁻, hold them.", "The DFT code gives the quasiparticle levels, and our own scripts extrapolate them in plane waves and k-points and interpolate them onto a denser mesh of k-points."], "caution": "Some of these results are doubtful; see the notes after them.", "values": {"band_gap_eV": 5.63, "gap_type": "direct, or nearly so", "valence_top_at": "Γ", "conduction_bottom_at": "Γ", "least_direct_gap_eV": 5.63, "numerical_error_eV": 0.12, "quasiparticle_weight_at_valence_top": 0.77, "quasiparticle_weight_at_conduction_bottom": 0.85, "gap_between_the_same_states_in_r²SCAN_eV": 3.88, "gap_between_the_same_states_with_bare_exchange_eV": 13.0, "band_gap_with_spin_orbit_eV": 5.59, "least_direct_gap_with_spin_orbit_eV": 5.59}, "structure": {"origin_choice": 2, "cell": {"a": 4.367, "c": 13.661}, "sites": [["Ba", "2c", 0.25, 0.25, 0.1017], ["Ba", "2c", 0.25, 0.25, 0.38], ["Y", "2c", 0.25, 0.25, 0.7595], ["O", "2c", 0.25, 0.25, 0.919], ["O", "4f", 0.75, 0.25, 0.2642], ["F", "2c", 0.25, 0.25, 0.5746]], "relaxed_in": "r²SCAN", "starting_structure": "a calculated one, made by putting other elements into a structure from the Materials Project or the Crystallography Open Database and relaxing it with the learned potential PET-OMat"}, "ground_state": {"method": "r²SCAN", "program": "dft", "energy_above_hull_meV_per_atom": 7, "band_gap_eV": 3.88, "magnetic_order": "none"}, "notes_on_the_results": {"notes": ["Those differ slightly, which adds to the error of any difference between the runs, and can by itself fail a check.", "Other k-points, in another valley or along a flat band, lie so near an edge in energy that whether the gap is direct is too close to tell. Taken at face value, the valence band is 0.02 eV lower at M than at Γ.", "On 36 k-points, with the screening and the empty bands cut off at 100 eV, G₀W₀'s gap is an unconverged 4.91 eV. Extrapolating the mesh, from 16 and 36 points, changes that by 0.00 eV. Extrapolating the basis, by runs with harder PAW files and cutoffs of up to 260 eV on a coarser mesh, and by a remainder that is fitted to higher cutoffs in small cells, changes it by +0.73 eV. The numerical error is about ±0.12 eV, mostly from the basis."]}, "run_times": {"this_property": ["G₀W₀@r²SCAN quasiparticle energies with their ground state, 2 runs (14 atoms, 648 bands, 100 eV screening cutoff): 8 s (4 k-points) and 21 s (16 k-points) on 4 vCPUs (AMD EPYC).", "G₀W₀@r²SCAN quasiparticle energies with their ground state (14 atoms, 36 k-points, 648 bands, 100 eV screening cutoff): 44 s on 16 vCPUs (Intel Xeon).", "G₀W₀@r²SCAN quasiparticle energies with their ground state (14 atoms, 4 k-points, 693 bands, 105 eV screening cutoff): 3.6 min on 4 vCPUs (AMD EPYC).", "G₀W₀@r²SCAN quasiparticle energies with their ground state, 2 runs (14 atoms, 4 k-points): 3.4 min (1,310 bands, 165 eV screening cutoff) and 18 min (2,536 bands, 260 eV screening cutoff) on 16 vCPUs.", "r²SCAN single point with band energies (14 atoms, 32 k-points, bands at 10 k-points): 5 s on 4 vCPUs (AMD EPYC).", "r²SCAN+SOC single point with band energies (14 atoms, 32 k-points, with a search for the band edges over many further k-points): 9 s on 16 vCPUs (AMD EPYC).", "Together these used 6.3 vCPU-hours."]}}